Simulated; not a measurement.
{"formula": "Ca2CoFeO6", "space_group": "P-1", "property": "Bader charges", "method": {"name": "r²SCAN+U (U = 2.3 eV on Co and 2.5 eV on Fe), with Bader's analysis of the density", "program": "our DFT code", "known_error": "In our tests on over 100 crystals, our DFT code's and VASP's mean charges of an element differed by 0.01 e in the median, and by about 0.3 e at most, in perchlorates, where our DFT code's match a calculation with all the electrons."}, "notes": ["A Bader charge is not an oxidation state: in a salt it's usually smaller, and in an alloy it also counts how the atoms share the space.", "Our own script averages the atoms' charges, and gives any maximum of the density on a bond between two like atoms of a non-metal or metalloid to those atoms.", "Electrons between the atoms, as in an electride, count as an atom's unless the density has a maximum there.", "The remaining notes are on the crystal's structure and ground state.", "r²SCAN+U can choose the wrong magnetic order, or give one to a crystal that really has none."], "caution": "The crystal's structure or ground state is in some doubt; see the notes after the results.", "structure": {"cell": {"a": 5.254, "b": 5.286, "c": 5.315, "alpha": 119.42, "beta": 90.86, "gamma": 118.76}, "sites": [["Ca", "2i", 0.2574, 0.5081, 0.7584], ["Co", "1a", 0, 0, 0], ["Fe", "1f", 0.5, 0, 0.5], ["O", "2i", 0.1822, 0.9254, 0.6655], ["O", "2i", 0.2896, 0.0078, 0.2065], ["O", "2i", 0.2957, 0.5172, 0.214]], "relaxed_in": "r²SCAN+U (U = 2.3 eV on Co and 2.5 eV on Fe)", "starting_structure": "a calculated one from the Alexandria database"}, "values": {"mean_charges_e": {"Ca": 1.62, "Co": 1.77, "Fe": 1.99, "O": -1.16}, "mean_basin_volumes_Å3": {"Ca": 11.3, "Co": 7.0, "Fe": 6.4, "O": 11.8}}, "ground_state": {"method": "r²SCAN+U", "program": "our DFT code", "energy_above_hull_meV_per_atom": 62, "magnetic_order": "ferromagnetic", "kind_of_order_is_decided_in_this_method": false}, "notes_on_the_results": {"notes": ["The remaining notes are on the crystal's structure and ground state.", "The magnetic order is undecided, since the lowest states are too close to rank with confidence.", "The crystal comes out as a metal with its U, which suits insulators: a U favours moments, and an order of charges or orbitals that would open a gap can be missed."]}, "run_times": {"this_property": ["Our DFT code, r²SCAN+U single point with Bader charges (10 atoms, 1,440 k-points, spin-polarised): 2.1 min on 16 vCPUs (AMD EPYC)."]}}